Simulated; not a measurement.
{"formula": "LaTaS4", "space_group": "I4_1/amd", "property": "band gap", "method": {"name": "HSE06, without phonons or spin–orbit coupling, but for the values that name the coupling", "program": "dft", "known_error": "In our tests on 150 semiconductors to which it gave 1 to 4 eV, HSE06 missed the measured gap by 0.3 eV on average, and was up to about 1 eV too narrow in ionic ones."}, "notes": ["HSE06's band edges were sought on its k-mesh, at points where the ground state's bands lie at or near their edges, and where its own levels pointed to a narrower gap. So a place that symmetry doesn't fix is usually taken from those bands, and is only rough.", "The change that spin–orbit coupling makes to the gap is from HSE06 made self-consistent with it.", "Coordinates of k are in the reciprocal axes of the conventional cell."], "structure": {"origin_choice": 2, "cell": {"a": 9.308, "c": 7.774}, "sites": [["La", "4a", 0, 0.75, 0.125], ["Ta", "4b", 0, 0.25, 0.375], ["S", "16h", 0, 0.0616, 0.1924]], "relaxed_in": "r²SCAN+rVV10", "starting_structure": "a calculated one from the Alexandria database"}, "values": {"band_gap_eV": 2.49, "gap_type": "indirect", "valence_top_at": "near k = (0, 0, 0.34)", "conduction_bottom_at": "Γ", "least_direct_gap_eV": 2.56, "least_direct_gap_at": "Γ", "band_gap_with_spin_orbit_eV": 2.49, "least_direct_gap_with_spin_orbit_eV": 2.57}, "ground_state": {"method": "r²SCAN+rVV10", "program": "dft", "energy_above_hull_meV_per_atom": 68, "band_gap_eV": 1.94, "band_gap_with_spin_orbit_eV": 1.95, "magnetic_order": "none"}, "notes_on_the_results": {"notes": ["At their nearest, the two edges' k-points lie 0.27 Å⁻¹ apart."]}, "run_times": {"this_property": ["HSE06 single point with band energies, 2 runs (12 atoms, 3×3×3 k-mesh): 19 s (bands at 1 k-point) and 23 s (bands at 3 k-points) on 16 vCPUs (AMD EPYC).", "HSE06+SOC single point with band energies (12 atoms, 3×3×3 k-mesh, bands at 1 k-point): 2.2 min on 16 vCPUs (AMD EPYC).", "Together these used 47 vCPU-minutes."]}}